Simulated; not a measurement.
{"formula": "Sr5(PO4)3(OH)", "space_group": "P6_3", "property": "electric field gradients and quadrupole couplings", "method": {"name": "r²SCAN", "program": "dft", "known_error": "In our tests on 74 crystals, 83 quadrupole couplings of various elements lay typically 10% from the measured ones, and within 25% four times in five, though small ones can be far off."}, "notes": ["The gradients are for atoms at rest. Vzz is the tensor's principal value of largest size. A coupling is the size of eQVzz/h, for the isotope's tabulated quadrupole moment Q (Stone, IAEA, INDC(NDS)-0833, 2021). A site's number counts its element's sites in the structure's order.", "Our tests had no ²H. Where water or a CH₃, NH₃ or NH₄ group turns, a measured coupling is an average, and can be far smaller.", "The remaining notes are on the crystal's structure and ground state.", "The gap in r²SCAN is typically 20 to 30% too narrow, by our tests."], "caution": "Some of these results are doubtful; see the notes after them.", "structure": {"cell": {"a": 9.776, "c": 7.292}, "sites": [["Sr", "2b", "1/3", "2/3", 0], ["Sr", "2b", "1/3", "2/3", 0.4997], ["Sr", "6c", 0.0142, 0.2594, 0.2508], ["H", "2a", 0, 0, 0.4348], ["P", "6c", 0.0337, 0.4008, 0.7522], ["O", "2a", 0, 0, 0.3024], ["O", "6c", 0.0824, 0.3402, 0.5828], ["O", "6c", 0.0894, 0.3525, 0.9257], ["O", "6c", 0.1216, 0.5833, 0.7457], ["O", "6c", 0.1469, 0.6665, 0.2539]], "relaxed_in": "r²SCAN", "starting_structure": "a guess, made by putting other elements into another crystal's structure, and relaxing or resizing it with learned potentials"}, "values": {"sites": {"Sr1": {"Vzz_1e21_V_per_m2": -3.76, "asymmetry": 0.0, "isotope": "87Sr", "quadrupole_coupling_size_MHz": 27.8, "highest_NQR_line_MHz": 4.63}, "Sr2": {"Vzz_1e21_V_per_m2": -5.28, "asymmetry": 0.0, "isotope": "87Sr", "quadrupole_coupling_size_MHz": 39.0, "highest_NQR_line_MHz": 6.49}, "Sr3": {"Vzz_1e21_V_per_m2": -4.15, "asymmetry": 0.55, "isotope": "87Sr", "quadrupole_coupling_size_MHz": 30.6, "highest_NQR_line_MHz": 4.97}, "H": {"Vzz_1e21_V_per_m2": 4.57, "asymmetry": 0.0, "isotope": "2H", "quadrupole_coupling_size_MHz": 0.316, "highest_NQR_line_MHz": 0.237}, "P": {"Vzz_1e21_V_per_m2": -0.31, "asymmetry": 0.99}, "O1": {"Vzz_1e21_V_per_m2": 15.4, "asymmetry": 0.0, "Vzz_axis": "along c (towards a neighbouring H)", "isotope": "17O", "quadrupole_coupling_size_MHz": 9.55, "highest_NQR_line_MHz": 2.86}, "O2": {"Vzz_1e21_V_per_m2": 7.78, "asymmetry": 0.21, "Vzz_axis": "towards a neighbouring P", "isotope": "17O", "quadrupole_coupling_size_MHz": 4.82, "highest_NQR_line_MHz": 1.43}, "O3": {"Vzz_1e21_V_per_m2": 7.81, "asymmetry": 0.11, "Vzz_axis": "towards a neighbouring P", "isotope": "17O", "quadrupole_coupling_size_MHz": 4.83, "highest_NQR_line_MHz": 1.45}, "O4": {"Vzz_1e21_V_per_m2": 7.75, "asymmetry": 0.04, "Vzz_axis": "at right angles to c (towards a neighbouring P)", "isotope": "17O", "quadrupole_coupling_size_MHz": 4.8, "highest_NQR_line_MHz": 1.44}, "O5": {"Vzz_1e21_V_per_m2": 8.15, "asymmetry": 0.18, "Vzz_axis": "at right angles to c (towards a neighbouring P)", "isotope": "17O", "quadrupole_coupling_size_MHz": 5.05, "highest_NQR_line_MHz": 1.5}}}, "ground_state": {"method": "r²SCAN", "program": "dft", "energy_above_hull_meV_per_atom": 0, "magnetic_order": "none"}, "notes_on_the_results": {"notes": ["By Löwdin's projections, O1's p orbital along the axis of Vzz holds 1.44 electrons, and the two across it 1.81 each on average; O3's p orbital along the axis of Vzz holds 1.56 electrons, and the two across it 1.76 each on average; O5's p orbital along the axis of Vzz holds 1.55 electrons, and the two across it 1.76 each on average. These counts move charge from anions to cations, so they compare only between sites with like neighbours, and to about 0.03 electron. In our tests such counts followed large changes of a gradient, but not always those of about 10%.", "Where the asymmetry is near 1, Vzz's sign and axis say little."]}, "run_times": {"this_property": ["r²SCAN single point with electric field gradients (44 atoms, 80 k-points): 28 s on 16 vCPUs (Intel Xeon).", "r²SCAN single point (44 atoms, 80 k-points): 44 s on 16 vCPUs (Intel Xeon).", "Together these used 19 vCPU-minutes."]}}